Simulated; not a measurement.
{"formula": "Cs2HgCl4", "space_group": "Pnma", "property": "electric field gradients and quadrupole couplings", "method": {"name": "r²SCAN+rVV10", "program": "dft", "known_error": "These runs use's own PAW data, which differ from the ground state's."}, "notes": ["The gradients are for atoms at rest. Vzz is the tensor's principal value of largest size. A coupling is the size of eQVzz/h, for the isotope's tabulated quadrupole moment Q (Stone, IAEA, INDC(NDS)-0833, 2021). A site's number counts its element's sites in the structure's order.", "Spin–orbit coupling is left out, which can move the gradients at and beside Hg. In our tests it moved some heavy elements' by next to nothing, and Bi's in Bi₂Se₃ by over half.", "We haven't compared a gradient at Hg with measurement, so the known error doesn't cover it.", "The remaining notes are on the crystal's structure and ground state.", "The gap of a halide in r²SCAN+rVV10 is typically 25 to 35% too narrow, by our tests."], "caution": "Some of these results are doubtful; see the notes after them.", "structure": {"cell": {"a": 9.869, "b": 7.432, "c": 13.136}, "sites": [["Cs", "4c", 0.0186, 0.25, 0.1713], ["Cs", "4c", 0.3849, 0.25, 0.9145], ["Hg", "4c", 0.2877, 0.25, 0.577], ["Cl", "4c", 0.0351, 0.25, 0.9024], ["Cl", "4c", 0.1777, 0.25, 0.4036], ["Cl", "8d", 0.1729, 0.5171, 0.6544]], "relaxed_in": "r²SCAN+rVV10", "starting_structure": "a calculated one from the Materials Project"}, "values": {"sites": {"Cs1": {"Vzz_1e21_V_per_m2": -5.5, "asymmetry": 0.81, "isotope": "133Cs", "quadrupole_coupling_size_MHz": 0.456, "highest_NQR_line_MHz": 0.091}, "Cs2": {"Vzz_1e21_V_per_m2": 2.94, "asymmetry": 0.49, "isotope": "133Cs", "quadrupole_coupling_size_MHz": 0.244, "highest_NQR_line_MHz": 0.051}, "Hg": {"Vzz_1e21_V_per_m2": -8.59, "asymmetry": 0.83, "Vzz_axis": "towards a neighbouring Cl", "isotope": "201Hg", "quadrupole_coupling_size_MHz": 80.4, "highest_NQR_line_MHz": 44.6}, "Cl1": {"Vzz_1e21_V_per_m2": 16.0, "asymmetry": 0.04, "isotope": "35Cl", "quadrupole_coupling_size_MHz": 31.7, "highest_NQR_line_MHz": 15.8}, "Cl2": {"Vzz_1e21_V_per_m2": 12.9, "asymmetry": 0.08, "isotope": "35Cl", "quadrupole_coupling_size_MHz": 25.5, "highest_NQR_line_MHz": 12.7}, "Cl3": {"Vzz_1e21_V_per_m2": 13.0, "asymmetry": 0.05, "isotope": "35Cl", "quadrupole_coupling_size_MHz": 25.7, "highest_NQR_line_MHz": 12.8}}}, "ground_state": {"method": "r²SCAN+rVV10", "program": "dft", "energy_above_hull_meV_per_atom": 17, "magnetic_order": "none"}, "notes_on_the_results": {"notes": ["Where the asymmetry is near 1, Vzz's sign and axis say little.", "The remaining notes are on the crystal's structure and ground state.", "The crystal's relaxation began in space group P2_12_12_1 with 28 atoms in the primitive cell, and ended within 0.03 Å of the higher symmetry of space group Pnma.", "The crystal lies 17 meV per atom above another structure of this formula, one built by analogy with a form of Cs₂CdCl₄, in space group I4/mmm."]}, "run_times": {"this_property": ["r²SCAN+rVV10 single point with electric field gradients (28 atoms, 54 k-points): 58 s on 4 vCPUs (Intel Xeon)."]}}